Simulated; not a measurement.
{"formula": "Ag2Bi2O2SeS", "space_group": "P4mm", "property": "Pockels effect", "method": {"name": "r²SCAN perturbation theory for χ⁽²⁾, the Raman tensors, the Born charges and the vibrations at Γ, in a clamped cell at 0 K and at low optical frequency", "program": "The DFT code, with our own scripts for combining those by Veithen, Gonze and Ghosez's formula", "known_error": "The error of these figures isn't known, since our tests against measurement counted no such run."}, "notes": ["Where a cation has a lone pair, as Pb, Bi and Sn can, r²SCAN can greatly overstate the polar distortion, as it did in PbTiO₃ and Sn₂P₂S₆.", "The values leave out spin–orbit coupling.", "The remaining notes are on the crystal's structure and ground state.", "The ground state's two gaps alone don't show whether spin–orbit coupling has inverted the bands.", "r²SCAN puts Cu's and Ag's filled d levels too high, so such a compound's gap is typically 0.6 to 1.1 eV too narrow, and can close.", "With spin–orbit coupling a gap in r²SCAN is usually too narrow, unless the bands are inverted, so it needn't be nearer the real one than the gap without."], "caution": "Some of these results are doubtful; see the notes after them.", "values": {"largest_r_pm_per_V": null, "largest_n3r_pm_per_V": null, "largest_n3r_over_the_permittivity_along_the_field_pm_per_V": null}, "structure": {"cell": {"a": 3.967, "c": 9.389}, "sites": [["Ag", "2c", 0.5, 0, 0], ["Bi", "1a", 0, 0, 0.356], ["Bi", "1b", 0.5, 0.5, 0.6194], ["O", "2c", 0.5, 0, 0.4865], ["Se", "1a", 0, 0, 0.7914], ["S", "1b", 0.5, 0.5, 0.1914]], "relaxed_in": "r²SCAN", "starting_structure": "a calculated one from the Open Quantum Materials Database"}, "ground_state": {"method": "r²SCAN", "program": "dft", "energy_above_hull_meV_per_atom": 6, "magnetic_order": "none"}, "notes_on_the_results": {"notes": ["This run failed a check, so its figures are only in these notes, as calculated, and aren't given as values. A polar vibration, at 9 cm⁻¹, is too near zero to tell whether the crystal would distort, since for such a vibration a real frequency under 21 cm⁻¹ can't be told from an imaginary one. That vibration's kinetic energy is 42% Se, 29% Bi and 26% S. The polar vibrations' springs are so weak, above all that of the one at 9 cm⁻¹, that an error of 0.06 eV/Å² in the force constants could change the result by more than a quarter.", "The electrons' response keeps r²SCAN's own gap, which is about 0.9 eV on its k-mesh, though a mesh can miss the band edges. The cell is clamped, as above its acoustic resonances, so the part that a piezoelectric strain adds is left out.", "r in pm/V, with its electrons' and its ions' parts in brackets, and x, y and z along a, b and c: r₅₁ = +257 (−0.27, +257), r₃₃ = +1.94 (+0.45, +1.49), r₁₃ = −0.20 (−0.24, +0.04), and symmetry gives the rest.", "The largest coefficient for any polarisation of the light and direction of the field is 257 pm/V, for light polarised at θ = 45° from z, at any φ, and a field at θ = 90° and at the light's φ. The clamped permittivity along that field is 5339.", "Of that coefficient, taken as positive, the electrons give −0.27 pm/V and the ions +257. The ions' largest part comes from the vibration at 9 cm⁻¹ (+258 pm/V, with its kinetic energy 42% on Se, 29% on Bi and 26% on S). With the force constants stiffer by an assumed error of 0.06 eV/Å², the largest r would be about 56.2 pm/V. With them as much softer, it could change far more.", "The electrons' refractive index n at low frequency is 3.276 for light polarised across c and 3.100 along it. A field E changes the refractive index n by −n³rE/2.", "The product n³r reaches 8312 pm/V, for about the same light and field as r.", "The ratio of n³r to the clamped permittivity along the field reaches 10.8 pm/V, for light polarised at θ = 46° from z, at any φ, and a field at θ = 4° and at the light's φ. There n is 3.187, the clamped permittivity is 57.3, and r is 19.3 pm/V, of which the electrons give +0.08 pm/V and the ions +19.2. The ions' largest part comes from the vibration at 9 cm⁻¹ (+18.6 pm/V, with its kinetic energy 42% on Se, 29% on Bi and 26% on S). With the force constants stiffer by an assumed error of 0.06 eV/Å², the r in the largest n³r over the permittivity would be about 4.85 pm/V. With them as much softer, it could change far more."]}, "run_times": {"this_property": ["r²SCAN DFPT Raman tensors and χ⁽²⁾ with their ground state (8 atoms, 108 k-points, 605-point k-mesh for the density and further k-points of its own for the field's response): 1.7 min on 16 vCPUs (AMD EPYC).", "r²SCAN DFPT Γ-point phonons, permittivity and Born charges with their ground state (8 atoms, 144 k-points, further k-points of its own for the field's response): 77 s on 16 vCPUs (Intel Xeon).", "r²SCAN DFPT Γ-point phonons with their ground state (8 atoms, 588 k-points): 76 s on 16 vCPUs (Intel Xeon).", "Together these used 68 vCPU-minutes."]}}